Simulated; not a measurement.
{"material": "amorphous Ta₅₈Pb₃₆Nb₆ oxide", "nominal_atomic_percent": {"Nb": 2.03, "O": 66.22, "Pb": 12.16, "Ta": 19.59}, "how_its_cells_were_made": "The learned potential PET-MAD-S 1.6 cooled 6 melts of about 102 atoms (starting temperature 4200 to 4500 K) at 91 to 99 K/ps, with its pressure corrected to DFT's, to 45% of their starting temperature, and then to 300 K in a few ps. VASP, in r²SCAN+rVV10 without spin, then relaxed each glass's atoms and volume at 0 K. Springs kept the hot anions from pairing. So fast a quench leaves more disorder than a real glass has, and the composition may really crystallise or unmix.", "cell": "Number 6 of 6. One cell's values scatter about the glass's.", "atoms_in_the_cell": {"Nb": 2, "O": 67, "Pb": 12, "Ta": 20}, "structure": {"method": "A learned potential's quench, last relaxed in r²SCAN+rVV10 by our DFT code.", "cubic_cell_side_angstrom": 11.577, "positions_angstrom": {"Nb": [[6.1, 2.3, 6.45], [1.85, 6.89, 8.44]], "O": [[9.15, 1.0, 8.33], [10.26, 4.72, 4.8], [6.25, 1.6, 8.27], [5.52, 9.7, 7.89], [11.51, 6.42, 3.47], [3.1, 6.59, 6.79], [6.5, 1.71, 11.15], [1.89, 0.28, 5.66], [6.97, 11.23, 9.39], [4.76, 10.91, 10.5], [9.43, 8.1, 4.42], [6.32, 5.91, 9.24], [0.43, 2.69, 4.5], [3.79, 8.89, 5.81], [6.86, 4.76, 0.1], [6.57, 7.53, 0.83], [3.17, 10.69, 8.39], [7.96, 3.37, 9.45], [8.99, 0.9, 11.07], [5.23, 0.16, 1.43], [11.06, 5.52, 11.22], [6.79, 4.04, 6.19], [7.98, 9.17, 2.45], [5.49, 7.18, 3.81], [2.11, 4.09, 2.79], [0.06, 6.25, 8.01], [4.47, 3.44, 7.29], [10.12, 8.35, 9.2], [10.04, 11.14, 1.99], [10.6, 1.65, 6.26], [0.78, 2.05, 1.39], [1.84, 10.47, 2.04], [11.53, 9.46, 3.66], [5.86, 7.01, 6.49], [8.66, 6.16, 2.25], [8.61, 10.1, 7.2], [1.06, 7.28, 10.1], [0.82, 10.37, 9.69], [8.79, 6.73, 10.95], [2.93, 0.78, 0.65], [2.61, 5.09, 8.58], [10.24, 8.32, 1.59], [9.3, 5.55, 8.78], [11.1, 2.71, 10.7], [1.23, 3.5, 7.28], [5.27, 2.04, 4.77], [4.31, 5.09, 5.23], [4.25, 9.25, 1.85], [4.03, 6.41, 1.31], [8.09, 5.99, 5.12], [8.36, 9.5, 11.36], [6.34, 4.71, 3.36], [7.75, 1.35, 6.09], [4.61, 0.61, 6.74], [4.08, 1.49, 9.58], [3.03, 1.4, 3.12], [3.58, 7.87, 8.97], [2.76, 2.62, 5.61], [9.36, 10.99, 4.7], [1.32, 8.65, 7.52], [1.92, 4.02, 0.16], [11.13, 10.72, 6.96], [4.09, 10.95, 4.06], [10.93, 4.12, 2.17], [1.12, 1.01, 8.03], [1.63, 5.11, 5.24], [4.25, 2.95, 0.68]], "Pb": [[2.94, 7.07, 4.59], [0.4, 0.27, 3.3], [9.26, 3.99, 6.79], [2.9, 9.46, 10.57], [1.94, 2.74, 9.42], [7.78, 3.93, 1.95], [11.17, 0.39, 11.35], [7.7, 9.06, 9.06], [10.49, 8.53, 6.79], [0.85, 8.13, 2.04], [4.54, 5.08, 11.06], [7.74, 11.37, 1.12]], "Ta": [[0.91, 1.91, 6.29], [5.1, 11.49, 8.62], [4.71, 1.19, 11.38], [3.69, 0.95, 5.09], [0.48, 4.45, 3.88], [4.59, 8.14, 7.22], [6.18, 5.6, 4.97], [7.87, 1.44, 9.65], [9.68, 9.76, 3.3], [9.29, 0.15, 6.58], [3.06, 4.44, 6.66], [1.29, 10.6, 7.96], [5.17, 7.62, 2.02], [10.65, 6.66, 9.66], [0.05, 3.9, 0.42], [8.51, 8.01, 0.87], [9.55, 6.34, 3.88], [3.6, 11.08, 2.23], [7.74, 5.21, 10.03], [2.55, 2.65, 1.66]]}}, "density": {"method": "The volume that VASP's r²SCAN+rVV10 gave after the learned potential's quench.", "known_error": "It was 4% from the measured density (root mean square) in 45 oxide glasses and dense films.", "g_per_cm3": 7.88}, "thermal_conductivity": {"method": "Calculated by the harmonic theory of Allen and Feldman, in r²SCAN+rVV10 without spin, by our plane-wave PAW DFT code. That relaxed the cell's atoms again at its volume, to 0.003 eV/Å, and found its force constants by perturbation theory, at 500 eV and Γ. They were interpolated to 4×4×4 wavevectors, with the long-ranged forces of the Born charges. A mode's diffusivity sums its couplings to the others by the heat flux, and we gave that sum's delta function a Gaussian's standard deviation of 0.96 meV, which is four spacings of the lower half of the modes. The modes have Bose–Einstein statistics, and the structure is frozen at every temperature. Anharmonicity, the long free paths of sound waves, any electrons' heat and a film's interfaces are left out.", "known_error": "It usually reads low, and it failed its check on films. For about 55 bulk oxide glasses at room temperature, it gave a median 0.8 of the measured value, and 0.65 to 1.1 for eight in ten. About a quarter of those were measured as diffusivities, which we multiplied by our own heat capacities. For 19 oxide and nitride films the median was 0.8 too, but that range was 0.5 to 1.6, and it predicted the changes between one laboratory's films no better than assuming none. In–Zn and In–Ga–Zn oxides read 0.45 to 0.75, and no oxide of Hf or Zr could be checked. Other temperatures are nearly unchecked, and the cold values can be much lower still, as Si₃N₄'s was at 100 K.", "at_300_k_w_per_m_k": 0.557, "along_x_y_and_z_at_300_k_w_per_m_k": [0.583, 0.586, 0.503], "by_temperature_w_per_m_k": {"100 K": 0.289, "150 K": 0.39, "200 K": 0.464, "250 K": 0.518, "300 K": 0.557, "400 K": 0.606, "500 K": 0.634, "600 K": 0.651}}, "dielectric_response": {"method": "Perturbation theory in r²SCAN+rVV10 by our DFT code, on a shifted 2×2×2 mesh, with the ions' part from the harmonic modes at Γ. One soft mode can dominate that part in a cell.", "known_error": "These weren't themselves checked against measurements. In 356 oxide cells both constants were a median 2% above those of a method in VASP, whose static constant erred by about 25% against measured oxides. That one was 1.6 to 1.8 times too high for five of nine films with much La or Zr, and only 0.4 to 0.6 of the four highest measured constants, those of Nb₂O₅, SrTa₂O₆, LaLuO₃ and a bismuth borate.", "electronic_dielectric_constant": 4.54, "static_dielectric_constant": 26.4, "mean_born_charges_e": {"Nb": 6.19, "O": -2.56, "Pb": 3.17, "Ta": 6.05}}, "run_times": ["r²SCAN+rVV10 relaxation, perturbation theory with a field and Allen–Feldman sums in our DFT code (101 atoms): 699 s on 16 vCPUs (AMD EPYC)."]}